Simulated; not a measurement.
{"formula": "BiSb3Te6", "space_group": "R-3m", "property": "dielectric response", "method": {"name": "r²SCAN perturbation theory for the field, and r²SCAN+rVV10 finite displacements for the vibrations, at 0 K", "program": "dft", "known_error": "In our tests of r²SCAN on salts of Pb or Bi, without spin–orbit coupling, the static permittivity was typically 17% from the measured one and up to 68% (12 crystals), and the electronic permittivity was typically 26% too low where it was over 10 (6 crystals)."}, "notes": ["The indices and the reflectance, at normal incidence, hold well below the gap and above the vibrations, and the polarisability is by Clausius and Mossotti's relation. A single permittivity is a mean over directions, and the single index and the reflectance follow from the mean electronic permittivity. The principal indices are listed lowest first, and the birefringence is their spread.", "Tensors have x along a and y in the plane of a and b, and a Born tensor is that of the atom at its site's listed position, with a row for each direction of the field. An element's sites are numbered in the structure's order.", "The listed frequencies are harmonic, at Γ and transverse, with each degenerate set given once. Stability away from Γ wasn't calculated.", "The remaining notes are on the crystal's structure and ground state.", "The ground state's band edges weren't searched for again with spin–orbit coupling, so its gap with that may be too wide. The ground state's two gaps alone don't show whether spin–orbit coupling has inverted the bands.", "Without spin–orbit coupling, the gap in r²SCAN+rVV10 of a compound of Pb, Bi or Po can be far wider than the real one, as it is in PbTe and Bi₂Te₃.", "With spin–orbit coupling a gap in r²SCAN+rVV10 is usually too narrow, unless the bands are inverted, so it needn't be nearer the real one than the gap without."], "caution": "Some of these results are doubtful; see the notes after them.", "structure": {"cell": {"a": 8.628, "c": 31.106}, "sites": [["Bi", "6c", 0, 0, 0.3984], ["Sb", "18h", 0.1659, 0.8341, 0.9363], ["Te", "3a", 0, 0, 0], ["Te", "6c", 0, 0, 0.2162], ["Te", "9e", 0.5, 0, 0], ["Te", "18h", 0.1621, 0.8379, 0.1192]], "relaxed_in": "r²SCAN+rVV10", "starting_structure": "an ordered model of a disordered alloy, made by putting other elements into a structure from the Materials Project or the Crystallography Open Database and relaxing it with the learned potential PET-OMat"}, "values": {"static_permittivity": 130, "electronic_permittivity": 33.2, "ionic_permittivity": 96.5, "refractive_index": 5.77, "principal_refractive_indices": [4.785, 6.197, 6.197], "birefringence": 1.412, "reflectance_below_the_gap": 0.496, "electronic_polarisability_Å3_per_formula_unit": 73.0, "static_permittivity_tensor": [[180, 0, 0], [0, 180, 0], [0, 0, 28.4]], "electronic_permittivity_tensor": [[38.4, 0, 0], [0, 38.4, 0], [0, 0, 22.9]], "born_charges_e": [{"site": "Bi", "mean": 6.43, "tensor": [[8.25, 0, 0], [0, 8.25, 0], [0, 0, 2.78]]}, {"site": "Sb", "mean": 6.88, "tensor": [[8.95, -0.44, 0.27], [-0.44, 8.44, -0.16], [0.18, -0.1, 3.25]]}, {"site": "Te1", "mean": -5.77, "tensor": [[-6.47, 0, 0], [0, -6.47, 0], [0, 0, -4.36]]}, {"site": "Te2", "mean": -4.01, "tensor": [[-5.68, 0, 0], [0, -5.68, 0], [0, 0, -0.67]]}, {"site": "Te3", "mean": -5.7, "tensor": [[-6.61, 0, 0], [0, -6.18, 0.01], [0, -0.15, -4.3]]}, {"site": "Te4", "mean": -3.88, "tensor": [[-5.1, -0.31, -0.17], [-0.31, -5.45, 0.1], [-0.09, 0.05, -1.08]]}], "infrared_active_frequencies_cm-1": [34, 35, 44, 59, 66, 68, 76, 87, 89, 101, 101, 102, 106, 108, 110, 118, 130, 132, 151], "permittivity_that_each_adds": [4.34, 0.03, 1.34, 47.6, 38.0, 0.0, 0.8, 2.24, 0.09, 0.03, 0.1, 0.13, 0.0, 0.04, 0.65, 0.2, 0.12, 0.02, 0.82], "other_optical_frequencies_cm-1": [44, 50, 55, 57, 59, 60, 67, 77, 79, 79, 96, 96, 102, 106, 110, 113, 149, 152, 167], "highest_polar_longitudinal_frequency_cm-1": 160}, "ground_state": {"method": "r²SCAN+rVV10", "program": "dft", "energy_above_hull_meV_per_atom": 0, "magnetic_order": "none"}, "notes_on_the_results": {"notes": ["The least direct gap is only 0.37 eV in r²SCAN, whose gaps are usually too narrow, and spin–orbit coupling is left out, so the electronic permittivity and the figures that follow from it may be far off.", "Of the 96.5 that the ions add to the mean permittivity, 47.6 comes from the vibration at 59 cm⁻¹ (kinetic energy 49% Te, 39% Sb and 12% Bi) and 38.0 from that at 66 cm⁻¹ (57% Te and 43% Sb). The lowest vibration that adds 0.1 or more is at 34 cm⁻¹ (84% Sb and 16% Te), and adds 4.34. The polar vibrations' mean frequency, weighted by what each adds and taken over inverse squares, is 60 cm⁻¹.", "The lowest optical vibration's kinetic energy is 84% Sb and 16% Te, and the highest one's 57% Sb and 38% Te.", "Spin–orbit coupling more than halves the gap in r²SCAN+rVV10, so these values, which leave it out, may be far off.", "The structure's symmetry forbids piezoelectricity."]}, "run_times": {"this_property": ["r²SCAN+rVV10 finite-difference Γ-point phonons with their ground state (20 atoms, 108 k-points): 9.0 min on 16 vCPUs (AMD EPYC).", "r²SCAN DFPT permittivity and Born charges with their ground state (20 atoms, 108 k-points, 108-point k-mesh for the density and further k-points of its own for the field's response): 7.5 min on 16 vCPUs (AMD EPYC).", "Together these used 4.4 vCPU-hours."]}}